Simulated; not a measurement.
{"formula": "LaPt4Ge12", "space_group": "Im-3", "property": "surface energy and work function", "of": {"face": "(1 0 0)", "terminations": ["LaGe4, with 4 Ge at 1.28 Å beneath it as cut", "4 Ge, with 4 Pt at 0.89 Å beneath it as cut"]}, "method": {"name": "r²SCAN on a slab", "program": "dft", "known_error": "In our r²SCAN tests, work functions were 0.2 eV too low on average and up to 0.7 (37 faces of 16 crystals), and five elements' mean surface energies within 21% of measurement; compounds' are untested."}, "notes": ["The surface stress is rough: in our test on one face of a metal, it went from 0.8 to 1.9 N/m with the mesh and the thickness.", "The cut breaks 5.3 Ge–Ge (2.50 to 2.61 Å), 5.3 La–Ge (3.34 Å) and 5.3 Pt–Ge (2.50 Å) bonds per nm², for the two new faces together.", "The slab's two sides differ, so its energy and stress are their means, and any pair of numbers is in the order of the terminations.", "The slab is bare and stoichiometric. A learned potential (PET-OMat) chose its cut and starting positions, from which r²SCAN relaxed it, with its middle held. A reconstruction may have been missed, and no other thickness was tried.", "The values leave out spin–orbit coupling."], "values": {"mean_surface_energy_J_per_m2": 1.02, "work_function_eV": [3.92, 4.75], "mean_tensile_surface_stress_averaged_over_directions_N_per_m": -0.5, "outer_atoms_move_out_from_slab_middle_A": [{"La": -0.49, "Ge": 0.01}, {"Ge": -0.17}]}, "structure": {"cell": {"a": 8.659}, "sites": [["La", "2a", 0, 0, 0], ["Pt", "8c", 0.25, 0.25, 0.25], ["Ge", "24g", 0, 0.1508, 0.3554]], "relaxed_in": "r²SCAN", "starting_structure": "a calculated one from the Materials Project", "slab": {"atoms": 51, "thickness_A": 13.0, "surface_cell": {"a": 8.66, "b": 8.66, "gamma": 90.0}}}, "ground_state": {"method": "r²SCAN", "program": "dft", "energy_above_hull_meV_per_atom": 10, "magnetic_order": "none"}, "notes_on_the_results": {"notes": ["Another cut of this face gives 1.09 J/m², as the mean of its two sides."]}, "run_times": {"this_property": ["The learned potential PET-OMat, first guess at the structure, which DFT may not use (17 atoms): 8 s on 4 vCPUs (AMD EPYC).", "The learned potential PET-OMat, screening and relaxations of candidate slabs, 3 runs (at most 112 atoms): from 2.0 min (1 face) to 6.5 min (7 faces) on 16 vCPUs, summing to 13 min.", "r²SCAN relaxation in a fixed cell, 6 runs (cell with vacuum): from 40 s (34 atoms, 25 k-points, 5 steps) to 6.1 min (68 atoms, 15 k-points, 10 steps) on 16 vCPUs (AMD EPYC), summing to 18 min.", "r²SCAN single point, 10 runs: from 54 s (34 atoms, 64 k-points, cell with vacuum) to 3.1 min (68 atoms, 32 k-points, cell with vacuum) on 16 vCPUs (AMD EPYC), summing to 18 min.", "Together these used 13 vCPU-hours.", "These runs were for 6 cuts of its faces together."]}}